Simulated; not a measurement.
{"material": "amorphous C₅₄Si₂₈N₁₈ at 2.683 g/cm³", "family": "covalent amorphous films", "design": {"base": "C", "second": "N", "second_percent": 18, "third": "Si", "third_percent": 28, "fourth": null, "fourth_percent": 0, "packing": 90}, "nominal_atomic_percent": {"C": 54.0, "N": 18.0, "Si": 28.0}, "method": "One cell of this glass, which learned potentials quenched from the melt and DFT then relaxed. One cell's values scatter about the glass's. Springs hindered gas molecules from forming while it was hot, and where there is Si they also hinder any O from bonding to C or H. The density is an input. So fast a quench leaves far more dangling bonds than a real film has, and the composition may really crystallise or unmix. VASP then calculated the cells in r²SCAN+rVV10 at one k-point, without spin. A learned potential proposes how the ions follow a strain or a field, and directions in which it slides are pinned. That can leave one cell's modulus a fifth too high. The moduli are Voigt's averages, an upper bound. Neighbours are counted within 0.4 Å of the sum of their covalent radii but not across four-membered rings, and their means are over the atoms other than hydrogen. The mean bond length averages each kind of bond's median, and leaves out bonds to hydrogen. The formation energy is from the elements' crystals and molecules, with no correction. The electrons' responses are plain r²SCAN's. The spectrum is of independent electrons on a finer mesh, with the empty bands raised by HSE06's shift. The index is at 633 nm, from ε∞ in a finite field, with that spectrum's dispersion.", "check_against_measurements": {"summary": "Against measurements on deposited films, at their measured densities, this method's mean error, and its root-mean-square error in a change, were: Young's modulus 15% high and 31% (9 cases, and 4 with no value); index 31% high and 76% (10 cases, and 7 with no value); dielectric constant κ 4% low and 23% (13 cases, and 1 with no value). Over amorphous materials of all sorts, they were 1% high and 2% for 50 bond lengths, and 1% high and 13% for 53 coordination numbers. The index did no better than predicting no change. No formation energy or thermal conductivity was compared.", "properties": {"Young's modulus": {"bar": "missed, with an error in a change of 31%, against a bar of 22% and 143% for predicting no change", "least_change_taken_as_resolved": "37%"}, "dielectric constant κ": {"bar": "missed, with an error in a change of 23%, against a bar of 15% and 40% for predicting no change", "least_change_taken_as_resolved": "27%"}, "mean bond length": {"bar": "missed, with an error in a change of 2.7% among films, against a bar of 2% and 22% for predicting no change", "least_change_taken_as_resolved": "4%"}, "mean coordination number": {"bar": "missed, with an error in a change of 13% (15% among films), against a bar of 10% and 69% for predicting no change", "least_change_taken_as_resolved": "17%"}}, "failed": {"refractive index": "an error in a change of 76%, against a bar of 3.5% and 18% for predicting no change"}}, "atoms_in_the_cell": {"C": 54, "N": 18, "Si": 28}, "density_g_per_cm3": 2.683, "youngs_modulus_gpa": 269.452, "mean_coordination": 3.48, "mean_bond_length_angstrom": 1.716, "formation_energy_ev_per_atom": 0.054, "pressure_gpa": -5.556, "bulk_modulus_gpa": 155.055, "shear_modulus_gpa": 111.31, "failures": [], "structure_from_the_learned_potential": {"cubic_cell_side_angstrom": 10.145, "positions_angstrom": {"C": [[2.027, 6.101, 2.391], [2.142, 3.856, 8.449], [0.813, 4.12, 8.173], [3.938, 2.744, 6.128], [0.402, 5.634, 5.222], [9.474, 3.854, 10.081], [2.749, 2.429, 8.487], [8.682, 7.768, 6.912], [5.632, 1.864, 8.761], [9.931, 5.778, 1.459], [9.759, 9.818, 7.962], [6.786, 5.448, 9.855], [5.238, 2.285, 6.258], [8.74, 1.343, 9.531], [7.06, 0.962, 6.804], [8.709, 4.149, 6.086], [4.491, 3.602, 3.912], [1.407, 6.737, 5.785], [2.99, 1.965, 6.966], [3.681, 3.696, 5.036], [2.974, 5.031, 8.65], [7.682, 6.522, 0.122], [4.293, 4.707, 9.235], [5.293, 7.598, 8.605], [0.316, 0.988, 7.752], [2.591, 4.708, 5.172], [7.335, 9.846, 7.335], [9.653, 1.989, 8.57], [2.592, 6.342, 8.223], [9.262, 3.086, 5.417], [0.252, 4.63, 0.794], [0.589, 3.075, 5.376], [0.549, 6.042, 2.698], [5.636, 2.654, 3.806], [1.232, 4.316, 5.247], [9.94, 3.3, 8.799], [8.471, 6.104, 1.39], [7.438, 9.597, 8.876], [8.606, 6.473, 6.487], [2.357, 4.758, 1.933], [7.464, 8.585, 6.504], [5.92, 1.727, 7.409], [6.069, 2.164, 5.125], [9.839, 8.694, 7.18], [7.269, 1.529, 5.441], [8.452, 2.033, 4.596], [2.682, 6.142, 5.16], [1.471, 6.302, 7.313], [8.911, 9.985, 9.219], [0.521, 5.316, 7.494], [9.985, 5.973, 3.854], [1.432, 3.964, 1.278], [3.735, 2.31, 1.283], [9.596, 5.363, 6.431]], "N": [[4.098, 0.27, 3.434], [2.897, 9.52, 8.287], [0.562, 8.155, 0.706], [4.664, 7.626, 3.266], [8.865, 10.136, 1.994], [1.205, 1.072, 3.062], [9.581, 9.296, 4.529], [7.2, 5.058, 4.043], [1.956, 10.039, 5.507], [7.819, 3.202, 1.843], [4.641, 8.944, 5.879], [6.272, 0.856, 1.338], [3.429, 8.086, 0.63], [2.113, 8.492, 3.228], [6.372, 8.406, 1.169], [5.88, 5.941, 6.651], [1.227, 0.688, 0.372], [6.729, 9.473, 3.736]], "Si": [[4.236, 2.759, 9.556], [3.958, 3.944, 2.178], [1.593, 2.013, 1.495], [7.925, 4.448, 0.689], [7.291, 5.333, 5.803], [9.159, 2.288, 1.053], [4.888, 7.57, 1.524], [7.133, 9.694, 2.066], [5.076, 5.376, 0.748], [1.313, 1.588, 6.225], [7.958, 8.561, 4.613], [6.784, 8.086, 9.653], [5.74, 7.781, 6.8], [0.694, 8.634, 5.624], [7.356, 3.364, 3.474], [2.388, 10.11, 3.67], [4.949, 1.42, 2.357], [3.466, 7.94, 9.005], [5.055, 9.122, 4.131], [5.61, 5.714, 8.387], [1.875, 0.775, 8.941], [8.208, 6.34, 3.385], [3.058, 7.074, 3.666], [6.805, 1.012, 9.794], [10.01, 9.625, 0.614], [1.934, 7.852, 1.531], [3.407, 10.038, 6.706], [9.635, 0.609, 3.513]]}}, "structure_relaxed_by_dft": {"cubic_cell_side_angstrom": 10.145, "positions_angstrom": {"C": [[2.03, 6.098, 2.378], [2.129, 3.873, 8.472], [0.797, 4.141, 8.204], [3.956, 2.73, 6.148], [0.404, 5.618, 5.239], [9.454, 3.86, 10.07], [2.726, 2.437, 8.49], [8.685, 7.769, 6.914], [5.648, 1.896, 8.785], [9.928, 5.736, 1.472], [9.746, 9.829, 7.961], [6.812, 5.5, 9.804], [5.244, 2.256, 6.268], [8.754, 1.35, 9.549], [7.107, 0.989, 6.827], [8.71, 4.149, 6.075], [4.494, 3.574, 3.914], [1.409, 6.721, 5.797], [2.99, 1.949, 6.982], [3.695, 3.669, 5.035], [2.953, 5.038, 8.673], [7.673, 6.568, 0.129], [4.294, 4.71, 9.252], [5.271, 7.62, 8.598], [0.312, 0.988, 7.755], [2.597, 4.683, 5.174], [7.34, 9.861, 7.335], [9.639, 2.001, 8.567], [2.573, 6.363, 8.258], [9.267, 3.09, 5.385], [0.251, 4.626, 0.791], [0.59, 3.067, 5.351], [0.556, 6.024, 2.706], [5.65, 2.63, 3.807], [1.234, 4.3, 5.265], [9.915, 3.31, 8.79], [8.457, 6.092, 1.407], [7.426, 9.609, 8.866], [8.612, 6.48, 6.464], [2.376, 4.75, 1.902], [7.475, 8.606, 6.497], [5.943, 1.729, 7.44], [6.08, 2.141, 5.133], [9.838, 8.691, 7.2], [7.289, 1.549, 5.443], [8.459, 2.051, 4.566], [2.677, 6.111, 5.163], [1.474, 6.302, 7.32], [8.908, 9.987, 9.226], [0.517, 5.324, 7.509], [9.986, 5.943, 3.858], [1.45, 3.953, 1.241], [3.734, 2.302, 1.297], [9.598, 5.367, 6.423]], "N": [[4.102, 0.255, 3.427], [2.894, 9.527, 8.299], [0.574, 8.147, 0.675], [4.667, 7.61, 3.279], [8.869, 10.064, 1.985], [1.241, 1.06, 3.05], [9.581, 9.327, 4.52], [7.191, 5.061, 4.028], [1.951, 10.035, 5.504], [7.827, 3.195, 1.831], [4.629, 8.963, 5.88], [6.288, 0.85, 1.344], [3.437, 8.072, 0.64], [2.109, 8.474, 3.228], [6.349, 8.401, 1.17], [5.864, 5.985, 6.638], [1.22, 0.692, 0.377], [6.725, 9.455, 3.731]], "Si": [[4.212, 2.756, 9.57], [3.96, 3.943, 2.188], [1.63, 2.005, 1.509], [7.902, 4.455, 0.691], [7.266, 5.346, 5.784], [9.193, 2.313, 1.057], [4.885, 7.555, 1.535], [7.14, 9.678, 2.062], [5.079, 5.352, 0.765], [1.3, 1.57, 6.219], [7.973, 8.566, 4.61], [6.761, 8.106, 9.645], [5.731, 7.816, 6.805], [0.672, 8.646, 5.606], [7.351, 3.358, 3.457], [2.395, 10.093, 3.666], [4.963, 1.411, 2.361], [3.451, 7.952, 9.015], [5.057, 9.118, 4.128], [5.573, 5.749, 8.377], [1.866, 0.788, 8.942], [8.215, 6.356, 3.379], [3.059, 7.061, 3.663], [6.851, 1.057, 9.808], [9.998, 9.607, 0.611], [1.931, 7.83, 1.52], [3.388, 10.04, 6.709], [9.641, 0.644, 3.463]]}}, "run_times": ["melt and quenches on learned NEPs in LAMMPS, and an anneal on PET-MAD-S 1.6, 6 runs (100 atoms): 5,370 to 5,558 s each on 4 vCPUs (AMD EPYC).", "r²SCAN+rVV10 relaxation in VASP, 4 runs (100 atoms): 353 to 872 s each on 16 vCPUs (AMD EPYC, Intel Xeon).", "r²SCAN response to a field in VASP, with no result, 2 runs: 46 to 2,976 s each on 16 vCPUs (AMD EPYC).", "r²SCAN+rVV10 elastic constants in VASP, 4 runs (100 atoms): 578 to 1,001 s each on 16 vCPUs (AMD EPYC, Intel Xeon).", "HSE06 levels in VASP, 3 runs (100 atoms): 48 to 136 s each on 16 vCPUs (AMD EPYC, Intel Xeon).", "r²SCAN optical spectrum in VASP, 3 runs (100 atoms): 269 to 655 s each on 16 vCPUs (AMD EPYC).", "r²SCAN response to a field in VASP (100 atoms): 1,437 s on 16 vCPUs (AMD EPYC).", "r²SCAN+rVV10 force constants in VASP (100 atoms): 682 s on 16 vCPUs (AMD EPYC)."]}